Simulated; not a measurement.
{"molecule": "CBr2I2", "what": "The cross section and rate for the ionisation of dibromodiiodomethane by electrons, with its polarisability, in the gas", "formula": "CBr2I2", "about": "Each species is calculated as one molecule in vacuum, in its lowest form found. Molecules are chosen to fill series, and some have never been made.", "series": ["The ions of MBr2I2, in the gas", "The ions of CI2X2, in the gas", "The ions of CBr2X2, in the gas", "The ions of CBrₙI2, in the gas", "The ions of CBr₄₋ₙIₙ, in the gas", "The ions of CBr2Iₙ, in the gas"], "method": {"structure": "The lowest form found of the neutral, a singlet, from starts that the learned potential OrbMol-v2 proposed. It was relaxed in ωB97X-D3(BJ), in PySCF.", "cross_section": "The binary-encounter-Bethe (BEB) model of Kim and Rudd (Phys. Rev. A 50, 3954), a formula with no fitted constant, on the binding and kinetic energies of Hartree–Fock orbitals from PySCF 2.15.1. Those are in def2-TZVP. The level with the largest share (92%) of the orbital that ωB97X-D3(BJ)'s ion lacks is moved to ωB97M-V's vertical ionisation energy, as is any that lies above that, and the others keep Hartree–Fock's energies, which are often too deep. The rates depend strongly on those levels, so they're rougher than the peak. It's the total over all the ions that a collision gives, but leaves out excitation followed by autoionisation. Orbitals of like energies are listed together. Atoms beyond Ne have that basis uncontracted, and SBKJC core potentials, after Huo and Kim (Chem. Phys. Lett. 319, 576). Ionisation from those cores is left out.", "on_G₀W₀'s_levels": "The same sum, on ωB97X-D3(BJ)'s orbitals in that basis, with their binding energies from PySCF's G₀W₀ (density-fitted, by analytic continuation), and with no level moved. Each estimates a band of the photoelectron spectrum, without spin–orbit coupling, though beyond about 20 eV a real band often breaks up into satellites. Levels that DFT puts deeper than 40 eV only keep DFT's energies, and are marked so. A level's make-up is Löwdin's, in the free atoms' orbitals.", "dipole_and_polarisability": "ωB97M-V without its VV10 term, in PySCF, with all electrons in x2c-TZVPPall and diffuse functions. The polarisability is the electronic part alone, from the dipole in small static fields."}, "checks_against_measurements": ["On 13 measured peak cross sections of main-group molecules (etchants, CO2 and halides of Si, Ga, Ge and Sn), BEB on Hartree–Fock's levels is off by a mean of 1.54 Å² (20.6%), and it misses the limits that were set beforehand (20% in values, 50% in their differences, and 85% of those with the right sign). Its mean signed error is -9.8%, and its largest is 3.71 Å². Its differences between related molecules are 38% off, and 10 of the 11 that are clearly not zero have the right sign. On those 13, BEB on G₀W₀'s levels is off by 22.7%, and misses the limits too. On 7 more (alcohols, oxides of nitrogen and C2H2), which are too few to judge, the two are off by 12.5% and 20.6%, or 16.1% and 19.5% with a rough value for SiMe4.", "The rates, and the cross sections away from the peak, aren't checked.", "On 240 measured photoelectron bands up to 20 eV, of 50 small closed-shell molecules with no metal (matched in order), G₀W₀ is off by a mean of 0.24 eV (1.6%) and at most 1.0 eV, which passes the limit of 3% that was set beforehand. On 58 measured first bands of closed shells, many with heavy atoms, G₀W₀ is off by a mean of 0.15 eV (1.3%) and at most 0.5 eV, which passes the limit of 3% that was set beforehand. Radicals' aren't checked.", "On 16 measured polarisabilities (of hydrides, halides, three metallocenes and OsO4), ωB97M-V is off by a mean of 0.31 Å³ (3.6%), which passes the limit of 6% that was set beforehand, as do its trends. It had no case like this one, so this counts as unchecked."], "vertical_ionisation_energy_eV": {"ωB97M-V": 9.3, "PBE0-D3(BJ)": 8.99, "r²SCAN-D4": 8.83, "B2GP-PLYP-D3(BJ)": 9.12, "CCSD(T)": 9.25}, "Hartree–Fock_orbitals_[binding_eV,kinetic_eV,electrons]": [[9.9, 15.3, 2, "moved to the ionisation energy"], [10.2, 16.0, 2], [10.4, 16.2, 2], [11.0, 15.9, 2], [11.1, 20.5, 2], [11.5, 19.4, 2], [12.4, 16.9, 4], [15.4, 19.4, 4], [15.8, 22.0, 2], [20.9, 24.8, 2], [24.9, 11.7, 2], [26.4, 15.0, 2], [28.7, 14.5, 2], [31.6, 18.7, 2], [311.2, 436.5, 2]], "BEB_cross_section_Å²": {"10 eV": 0.163, "12 eV": 1.56, "15 eV": 4.88, "20 eV": 9.84, "30 eV": 15.6, "50 eV": 19.2, "70 eV": 19.3, "100 eV": 17.9, "200 eV": 13.2, "500 eV": 7.34, "1000 eV": 4.35}, "its_peak": {"eV": 60, "Å²": 19.4}, "BEB_rate_coefficient_for_Maxwellian_electrons_m³_per_s": {"kT = 2 eV": {"value": 8.1e-16, "with_the_methods'_highest_and_lowest_ionisation_energies": [8.1e-16, 9.1e-16]}, "kT = 3 eV": {"value": 6.1e-15, "with_the_methods'_highest_and_lowest_ionisation_energies": [6.1e-15, 6.6e-15]}, "kT = 5 eV": {"value": 3.6e-14, "with_the_methods'_highest_and_lowest_ionisation_energies": [3.6e-14, 3.7e-14]}, "kT = 10 eV": {"value": 1.6e-13, "with_the_methods'_highest_and_lowest_ionisation_energies": [1.6e-13, 1.7e-13]}}, "on_G₀W₀'s_levels": {"G₀W₀_levels_[binding_eV,kinetic_eV,electrons,make-up]": [[9.5, 15.7, 2, "93% I 5p"], [9.7, 16.6, 2, "74% I 5p, 25% Br 4p"], [9.9, 17.3, 2, "61% I 5p, 39% Br 4p"], [10.5, 16.2, 2, "76% I 5p, 21% Br 4p"], [10.6, 20.2, 2, "68% Br 4p, 25% I 5p"], [10.8, 18.6, 2, "69% Br 4p, 30% I 5p"], [11.6, 16.6, 4, "73% Br 4p, 26% I 5p"], [14.4, 20.1, 4, "34% C 2p, 29% I 5p"], [14.8, 22.6, 2, "49% Br 4p, 34% C 2p"], [18.8, 26.6, 2, "30% I 5s, 23% C 2s"], [21.8, 11.9, 2, "81% I 5s"], [22.9, 14.7, 2, "50% I 5s, 25% Br 4s"], [24.8, 14.8, 2, "83% Br 4s"], [26.9, 18.9, 2, "48% Br 4s, 31% C 2s"], [284.9, 436.0, 2, "100% C 1s", "DFT's"]], "BEB_cross_section_Å²": {"10 eV": 0.161, "12 eV": 2.1, "15 eV": 5.88, "20 eV": 11.3, "30 eV": 17.6, "50 eV": 21.3, "70 eV": 21.2, "100 eV": 19.5, "200 eV": 14.3, "500 eV": 7.91, "1000 eV": 4.67}, "its_peak": {"eV": 58, "Å²": 21.5}, "BEB_rate_coefficient_for_Maxwellian_electrons_m³_per_s": {"kT = 2 eV": 1e-15, "kT = 3 eV": 7.4e-15, "kT = 5 eV": 4.2e-14, "kT = 10 eV": 1.9e-13}, "agreement": "Its first level, at 9.53 eV, is within 1% of ωB97M-V's vertical ionisation energy without its spin–orbit shift. Its peak is 10% above that on Hartree–Fock's levels, and its rate at kT = 3 eV is 20% above theirs."}, "in_ωB97M-V": {"dipole_moment_D": 0.37, "mean_polarisability_Å³": 18.2}, "atoms_in_ωB97X-D3(BJ)_Å": "C 0.000 0.000 0.000; Br 1.397 -1.057 -0.788; Br 0.596 1.819 0.165; I -0.468 -0.767 1.920; I -1.722 -0.070 -1.234", "run_times": ["ωB97X-D3(BJ) relaxations of a neutral species, with its vibrations, and its single points in four functionals and with spin–orbit coupling, and its ions at that structure, its Hartree–Fock orbitals and its dipole in small fields, in PySCF (5 atoms): 686 s on 8 vCPUs (AMD EPYC).", "ωB97X-D3(BJ) single points of a neutral and its cation, with the neutral's Hartree–Fock orbitals and G0W0 levels, in PySCF (5 atoms): 115 s on 8 vCPUs (AMD EPYC)."]}